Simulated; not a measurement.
{"formula": "ScSbSe3", "space_group": "R3m", "property": "point defect", "of": {"defect": "Mg on Sc's site"}, "method": {"name": "HSE06 supercell at one k-point, with the atoms held where r²SCAN+rVV10 left them after a search in PBEsol, and corrected for its size", "program": "VASP 6.6.1, with our DFT code for the band gap and the permittivities, and pydefect 0.10.1 for the correction"}, "notes": ["Charges from +1 to −1 were calculated, in a supercell of 50 atoms whose images lie 10.4 Å apart. There, at one mean-value k-point, away from Γ, VASP relaxed nine defect structures with PBEsol, and then, with r²SCAN+rVV10, the best at each charge that the defect held. A relaxation stops, often at its first step in the second functional, once it is predicted to gain under 4 meV more in the first or 8 meV in the second, and that gain is counted. One that runs out of steps may have up to 50 meV left. The size correction (after Kumagai and Oba) uses a static permittivity of 12 to 53 by axis.", "Only the nearest neighbours are listed, so longer bonds may be left out.", "A shallow level's depth isn't the hybrid's own, since the model takes its mass and permittivity from the study in r²SCAN.", "The remaining notes are on the crystal's structure and ground state.", "Without spin–orbit coupling, a narrow gap in r²SCAN+rVV10 of a compound of Sb, Te, Hg or Tl can be too wide as well as too narrow.", "With spin–orbit coupling a gap in r²SCAN+rVV10 is usually too narrow, so it needn't be nearer the real one than the gap without."], "caution": "Some of these results are doubtful; see the notes after them.", "structure": {"cell": {"a": 3.935, "c": 28.501}, "sites": [["Sc", "3a", 0, 0, 0], ["Sb", "3a", 0, 0, 0.2031], ["Se", "3a", 0, 0, 0.38], ["Se", "3a", 0, 0, 0.6077], ["Se", "3a", 0, 0, 0.8157]], "relaxed_in": "r²SCAN+rVV10", "starting_structure": "a calculated one, made by putting other elements into a structure from the Materials Project or the Crystallography Open Database and relaxing it with the learned potential PET-OMat"}, "values": {"host_band_gap_eV": 1.24, "stable_charges": [0, -1], "transition_levels": [{"charges": "0/-1", "above_valence_band_eV": 0.01, "below_conduction_band_eV": 1.23, "kind": "shallow acceptor"}]}, "ground_state": {"method": "r²SCAN+rVV10", "program": "our DFT code", "energy_above_hull_meV_per_atom": 41, "magnetic_order": "none"}, "notes_on_the_results": {"notes": ["VASP then ran HSE06 on two of the defect's structures and on the perfect cell, with the atoms held. Those are the states that were stable in r²SCAN or might become so, and the hybrid hasn't tested any other charge. The valence-band top is the perfect cell's highest level, moved by r²SCAN's step from its k-point to the true top, and the gap of 1.2 eV is HSE06's by our DFT code. These values leave out spin–orbit coupling, which narrows the ground state's gap by 0.26 eV.", "As the Fermi level rises through the gap, the defect's charge goes from 0 to −1. (0/−1) is shallow: no deeper state of its hole was found, and a hydrogen-like model with a calculated band mass of 0.77 free-electron masses binds it by roughly 0.01 eV. No positive state was found to be stable in the gap.", "Counting from the valence-band top, the study from r²SCAN+rVV10's energies, in the same gap, has (0/−1) shallow, about 0.01 eV from the valence-band top by a hydrogen-like model.", "At a charge of −1, it has 6 Se at 2.61 to 2.94 Å, where Sc had 6 Se at 2.63 to 2.83 Å.", "In HSE06 some of the charge is in a band at a charge of 0, so that state is left out.", "These further numbers aren't settled. A state at a charge of 0 isn't counted, since some of the charge is in a band. If it is counted, then by HSE06's own states, at 0 and −1, (0/−1) lies 0.09 eV inside the valence band. The energy of so spread a hole depends on the cell. At its one k-point, the perfect crystal's highest filled level lies 0.26 eV below the valence-band top, and the hole gains up to 0.10 eV by exchange with itself.", "The remaining notes are on the crystal's structure and ground state.", "Another structure of this formula, one from Alexandria in space group P2_1/m, lies 14 meV per atom below the crystal."], "on_the_method": {"known_error": "Only two deep acceptors' levels were checked, which were 0.06 and 0.13 eV deeper than measured."}}, "run_times": {"this_property": ["Our DFT code, r²SCAN single point, 2 runs (5 atoms): 6 s (100 k-points) and 7 s (392 k-points) on 4 vCPUs (AMD EPYC).", "Our DFT code, r²SCAN single point with band energies, 4 runs (5 atoms, 100 k-points): from 7 s (bands at 60 k-points) to 9 s (bands at 19 k-points) on 4 vCPUs (AMD EPYC), summing to 31 s.", "Our DFT code, HSE06 single point with band energies (5 atoms, 121 k-points, bands at 3 k-points): 56 s on 16 vCPUs (AMD EPYC).", "Our DFT code, r²SCAN single point with band energies (5 atoms, 169 k-points, bands at 4 k-points): 7 s on 4 vCPUs (AMD EPYC).", "Our DFT code, r²SCAN DFPT Γ-point phonons, permittivity and Born charges with their ground state (5 atoms, 242 k-points, further k-points of its own for the field's response): 38 s on 16 vCPUs (AMD EPYC).", "pydefect, finite-size charge corrections, 9 runs: 2 to 4 s each on 4 vCPUs, summing to 23 s.", "Its runs, timed or not, include those on the perfect crystal, and the semilocal search for the defect's structures."]}}